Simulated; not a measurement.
{"formula": "Y2Cu2O2TeSe", "space_group": "P4mm", "property": "effective masses", "method": {"name": "r²SCAN without spin–orbit coupling or phonons, as the bare bands' conductivity masses, averaged over each edge's carriers at 300 K", "program": "The DFT code and BoltzTraP2 26.3.1", "known_error": "In our tests against HSE06 with spin–orbit coupling, r²SCAN's mean masses were 8% off for the electrons of 12 semiconductors and 13% off for the holes of nine, which were mostly too light."}, "notes": ["A carrier's mass is the harmonic mean over directions.", "The distance to the next band is the least at one k-point, among the states within 0.1 eV of the edge.", "Spin–orbit coupling on its heavy atoms can change the masses markedly.", "The remaining notes are on the crystal's structure and ground state.", "r²SCAN puts Cu's and Ag's filled d levels too high, so such a compound's gap is typically 0.6 to 1.1 eV too narrow, and can close.", "With spin–orbit coupling a gap in r²SCAN is usually too narrow, so it needn't be nearer the real one than the gap without."], "structure": {"cell": {"a": 3.929, "c": 9.057}, "sites": [["Y", "1a", 0, 0, 0], ["Y", "1b", 0.5, 0.5, 0.241], ["Cu", "2c", 0.5, 0, 0.6492], ["O", "2c", 0.5, 0, 0.1207], ["Te", "1a", 0, 0, 0.4505], ["Se", "1b", 0.5, 0.5, 0.8176]], "relaxed_in": "r²SCAN", "starting_structure": "a calculated one from the Open Quantum Materials Database"}, "values": {"electron_mass_mₑ": 0.37, "electron_masses_by_direction_mₑ": {"in the ab plane": 0.31, "along c": 0.59}, "electron_density_of_states_mass_mₑ": 0.36, "effective_density_of_conduction_states_at_300_K_per_cm3": 5.5e+18, "conduction_bottom_at": "Γ", "distance_to_the_next_conduction_band_eV": 1.02, "hole_mass_mₑ": 0.61, "hole_masses_by_direction_mₑ": {"in the ab plane": 0.44, "along c": 3.0}, "hole_density_of_states_mass_mₑ": 3.5, "effective_density_of_valence_states_at_300_K_per_cm3": 1.7e+20, "valence_top_at": "Γ", "distance_to_the_next_valence_band_eV": 0.0}, "ground_state": {"method": "r²SCAN", "program": "dft", "energy_above_hull_meV_per_atom": 67, "magnetic_order": "none"}, "notes_on_the_results": {"notes": ["Two bands meet at the valence top."]}, "run_times": {"this_property": ["r²SCAN single point with band energies, 3 runs (8 atoms, 64 k-points): from 7 s (bands at 1 k-point) to 30 s (bands at 183 k-points) on 4 vCPUs (AMD EPYC), summing to 50 s.", "r²SCAN single point with band energies, 4 runs (8 atoms, 64 k-points): from 11 s (bands at 252 k-points) to 12 s (bands at 320 k-points) on 16 vCPUs (AMD EPYC), summing to 46 s.", "BoltzTraP2, band interpolation and Boltzmann transport (8 atoms, 4 bands, 703 irreducible k-points): 21 s on 4 vCPUs (Intel Xeon).", "Together these used 17 vCPU-minutes."]}}